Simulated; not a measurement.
{"formula": "Rb3BrCl2", "space_group": "Immm", "property": "Bader charges", "method": {"name": "r²SCAN+rVV10, with Bader's analysis of the density", "program": "our DFT code", "known_error": "In our tests on over 100 crystals, our DFT code's and VASP's mean charges of an element differed by 0.01 e in the median, and by about 0.3 e at most, in perchlorates, where our DFT code's match a calculation with all the electrons."}, "notes": ["A Bader charge is not an oxidation state: in a salt it's usually smaller, and in an alloy it also counts how the atoms share the space.", "Our own script averages the atoms' charges, and gives any maximum of the density on a bond between two like atoms of a non-metal or metalloid to those atoms.", "The remaining notes are on the crystal's structure and ground state.", "The gap of a halide in r²SCAN+rVV10 is typically 25 to 35% too narrow, by our tests."], "structure": {"cell": {"a": 4.695, "b": 6.66, "c": 14.104}, "sites": [["Rb", "2a", 0, 0, 0], ["Rb", "4i", 0, 0, 0.3257], ["Br", "2d", 0.5, 0, 0.5], ["Cl", "4j", 0.5, 0, 0.165]], "relaxed_in": "r²SCAN+rVV10", "starting_structure": "a calculated one from the Alexandria database"}, "values": {"mean_charges_e": {"Rb": 0.85, "Br": -0.83, "Cl": -0.86}, "mean_basin_volumes_Å3": {"Rb": 29.2, "Br": 47.2, "Cl": 40.7}}, "ground_state": {"method": "r²SCAN+rVV10", "program": "our DFT code", "energy_above_hull_meV_per_atom": 9, "magnetic_order": "none"}, "run_times": {"this_property": ["Our DFT code, r²SCAN+rVV10 single point with Bader charges (6 atoms, 200 k-points): 28 s on 4 vCPUs (Intel Xeon)."]}}